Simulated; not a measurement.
{"material": "amorphous SiO₂/largely crystalline HfO₂ with an oxide layer of Sm, at 3.6×10¹⁴ cations/cm²", "family": "thinner and thicker dipole layers between amorphous silica and largely crystalline hafnia", "design": {"dopant": "Sm", "codopant": null, "share": 50, "cations": 4}, "added_cations_1e14_per_cm2": {"Sm": 3.63}, "method": "Learned potentials made this structure. NEP89 quenched the two films, and PET-MAD relaxed them, and then, with every mass set to 25 u, melted the middle of the stack at 5000 K, held it at 3200 K for 4.5 ps, cooled it to 1400 K in 9 ps and then to 100 K, and relaxed it. r²SCAN in our DFT code at 500 eV (PAW, Γ point, dipole correction) then relaxed it for up to 12 steps, towards 0.12 eV/Å. Atoms tagged 0 stayed where the potentials put them, and those tagged 2 moved as one body. The undoped stacks' and crystalline oxides' values were calculated beforehand in our DFT code, with the same PAW files. A threshold shift is the vacuum step of a blank, which is the same stack with a layer of HfO₂, less this stack's. The learned potential is poor for open 4f shells, so it melted Y in place of Sm, and only the DFT relaxation tells the two apart. There Sm is trivalent, with its 4f electrons held in the core, so their levels are left out of the gap. The blank's layer has as many cations as this one. What HSE06 adds to the blank is taken from a blank with eight. No cell was tested for whether bonds still join the silica to the hafnia.", "check_against_measurements": "At this dose the method failed its check. With La, Al and Y, mean shifts from the blank were 0.165 V off, where predicting no shift gives 0.166, though the three came out in the measured order. From the stack with no layer, which wasn't the check's zero, they were 0.05 V off. The measured values were interpolated or scaled from other doses, and the other elements and quantities are unchecked at this one. No measured shift was compared for Sm.", "limits": "There is no silicon channel, gate metal or fixed charge, and the layer was put at the interface by hand. The potentials have no explicit long-range electrostatics. PET-MAD's energies favour large dipoles more than r²SCAN's do, so it probably exaggerates differences between layers. The slab's free faces can set its gap. The melt's height is fixed by an assumed volume for each oxide, which the added thickness mostly repeats.", "note": "This is one small glass. Its step scatters from glass to glass by 0.6 to 1.2 V, depending on the layer, so only the mean of many is a prediction. A state's shares are as our DFT code divides it among the atoms, and another division would give other shares.", "caution": "Some of these results are doubtful; see the notes after them.", "zero_of_the_shifts": "The blank only adds HfO₂ to HfO₂, which should shift nothing, yet its vacuum step lies 0.21 ± 0.05 V from that of the stack with no layer, for an unknown cause. So the zero of these shifts is unsure by about that much, and those from the blank were mostly more negative than the measured ones.", "threshold_shift_of_all_cells_V": {"mean": -0.344, "standard_error": 0.074, "cells": 128, "mean_from_the_stack_with_no_layer": -0.13}, "r2SCAN": {"vacuum_step_hafnia_less_silica_eV": -1.352, "slab_gap_eV": 4.065, "highest_filled_state_shares": {"O": 0.95, "Si": 0.04, "Hf": 0.0, "Sm": 0.0}, "lowest_empty_state_shares": {"O": 0.4, "Si": 0.0, "Hf": 0.6, "Sm": 0.0}, "threshold_shift_V": -0.244, "largest_force_left_eV_per_angstrom": 0.792, "dopants": {"Sm": {"effective_coordination_number": 5.57, "oxygen_bond_angstrom": 2.335, "share_of_its_oxygens_on_Si": 0.67, "share_of_its_oxygens_on_Hf": 0.56}}, "Si_O_Si_bridges": 40, "oxygens_on_one_Si": 15, "O_O_bonds": 0}, "structure_from_the_learned_potentials": {"cell_angstrom": [10.5, 10.5, 28.0], "elements": "O O Si O O O O O O Si Si O Si Si Si O O O Si O O O Si O O O Si Si O O Si O O O Si O Si O O Si O O O O O Si O Si O Si Si O O Si Si Si O O O O O Si O O O O Si Si O O O O Hf O O Hf Hf O O Hf O O O Hf O O O O O O O O O Hf O O O Hf Hf O O Hf O Hf O O Hf O Hf O Hf O O O Hf O Hf Hf O O O O O Hf Hf O Hf Hf Hf Hf O O O O O O Hf O O O O Hf O O O O Sm O Sm O O Sm Sm O", "tags": "0111101110000010111110111110000101101110001000100110001101101110110101012112212111112221121122221122211112222121211112222211211211111122112222221111111111", "positions_angstrom": [[4.499, 5.243, 8.099], [0.95, 9.861, 10.563], [2.9, 2.839, 10.753], [3.954, 7.807, 16.858], [4.35, 8.542, 14.376], [5.368, 9.921, 7.929], [7.105, 0.282, 12.408], [8.839, 10.364, 10.532], [2.826, 9.51, 12.392], [0.792, 3.009, 8.75], [7.914, 2.068, 6.475], [8.447, 5.785, 8.609], [2.76, 0.124, 5.735], [0.438, 2.083, 5.965], [9.417, 6.216, 9.887], [2.792, 8.955, 5.322], [0.421, 5.719, 10.185], [9.46, 7.831, 10.086], [3.253, 9.665, 13.941], [8.518, 5.144, 10.955], [9.956, 8.826, 12.471], [0.823, 3.657, 5.58], [6.928, 5.71, 11.727], [6.256, 0.774, 9.925], [7.27, 7.144, 12.382], [7.885, 2.41, 10.862], [9.994, 3.887, 14.053], [3.788, 9.513, 8.123], [1.086, 4.467, 8.031], [6.609, 2.054, 5.47], [2.963, 7.455, 6.152], [5.861, 5.667, 10.472], [4.731, 3.863, 5.845], [2.027, 3.986, 11.533], [4.488, 5.094, 9.752], [4.02, 1.155, 5.317], [1.818, 5.588, 11.108], [1.926, 9.551, 14.95], [6.812, 4.658, 12.898], [8.201, 5.135, 7.152], [9.337, 1.757, 5.722], [6.716, 5.608, 6.583], [9.649, 3.28, 12.547], [8.079, 3.522, 7.18], [2.84, 0.066, 7.354], [6.01, 0.874, 8.345], [4.315, 3.551, 10.328], [5.057, 2.26, 6.003], [9.622, 5.495, 6.382], [9.067, 3.451, 11.08], [7.521, 0.811, 10.972], [3.342, 8.028, 7.63], [1.396, 0.926, 5.275], [5.08, 5.308, 6.57], [2.509, 10.25, 10.961], [4.031, 7.142, 15.242], [7.493, 1.018, 7.666], [2.876, 1.323, 11.376], [1.656, 6.58, 12.316], [1.676, 6.366, 6.169], [3.15, 5.906, 10.201], [4.053, 1.341, 15.684], [10.083, 3.168, 9.828], [4.261, 6.503, 5.772], [3.424, 9.721, 9.724], [9.954, 5.492, 13.894], [0.707, 5.04, 6.519], [9.966, 9.223, 10.892], [0.707, 1.94, 7.547], [2.162, 2.532, 9.37], [5.08, 1.998, 7.616], [7.083, 7.731, 16.966], [9.024, 4.674, 21.186], [5.478, 10.227, 19.101], [9.037, 7.497, 18.519], [3.772, 2.088, 22.292], [7.272, 2.088, 22.294], [5.285, 6.174, 15.16], [5.521, 6.037, 22.666], [1.881, 8.784, 17.083], [2.182, 10.058, 18.864], [5.461, 7.472, 18.892], [8.66, 7.656, 14.979], [8.916, 8.83, 16.622], [0.268, 8.811, 20.91], [9.025, 3.232, 22.716], [3.772, 8.81, 20.907], [7.254, 10.19, 17.122], [5.257, 2.255, 18.576], [3.776, 6.088, 20.708], [8.979, 4.978, 19.002], [2.683, 1.871, 16.422], [7.266, 8.809, 20.908], [9.017, 9.923, 21.193], [7.27, 6.09, 20.708], [9.018, 0.788, 22.666], [3.688, 4.634, 17.181], [0.202, 6.353, 18.517], [5.52, 9.927, 21.196], [7.276, 3.56, 20.9], [2.021, 3.23, 22.709], [0.144, 1.01, 18.648], [3.833, 0.659, 14.237], [5.639, 3.71, 17.227], [0.287, 7.682, 16.687], [0.272, 6.091, 20.707], [5.525, 4.676, 21.185], [5.521, 0.792, 22.672], [0.269, 7.334, 22.296], [9.01, 10.264, 19.072], [3.77, 7.334, 22.296], [0.274, 4.894, 17.115], [9.016, 8.478, 22.721], [5.551, 4.956, 18.995], [8.989, 3.649, 17.318], [0.335, 10.178, 17.101], [7.283, 6.396, 18.564], [0.27, 2.087, 22.29], [2.02, 6.035, 22.663], [3.774, 3.559, 20.898], [2.02, 0.788, 22.663], [0.268, 0.84, 20.707], [7.285, 5.045, 16.976], [7.332, 1.063, 18.602], [7.267, 7.334, 22.297], [9.19, 10.179, 15.061], [1.866, 3.637, 17.383], [2.02, 9.922, 21.191], [5.622, 8.979, 17.512], [3.781, 6.199, 18.582], [2.034, 7.38, 18.558], [1.995, 2.234, 18.869], [9.041, 2.26, 18.911], [7.318, 2.51, 17.183], [3.778, 0.84, 20.709], [2.02, 8.477, 22.719], [3.654, 1.044, 18.642], [8.802, 3.727, 15.198], [7.268, 0.84, 20.71], [0.272, 3.56, 20.896], [5.517, 8.481, 22.725], [2.024, 4.674, 21.185], [9.021, 6.037, 22.664], [5.523, 3.234, 22.711], [0.754, 3.008, 14.516], [0.128, 2.326, 17.018], [7.478, 5.73, 14.683], [2.012, 4.917, 19.062], [0.604, 7.263, 14.017], [5.074, 2.55, 15.68], [2.476, 6.788, 15.13], [0.461, 0.968, 15.224], [7.998, 9.09, 13.373], [4.308, 0.08, 16.792]]}, "structure_after_r2SCAN": {"cell_angstrom": [10.5, 10.5, 28.0], "elements": "O O Si O O O O O O Si Si O Si Si Si O O O Si O O O Si O O O Si Si O O Si O O O Si O Si O O Si O O O O O Si O Si O Si Si O O Si Si Si O O O O O Si O O O O Si Si O O O O Hf O O Hf Hf O O Hf O O O Hf O O O O O O O O O Hf O O O Hf Hf O O Hf O Hf O O Hf O Hf O Hf O O O Hf O Hf Hf O O O O O Hf Hf O Hf Hf Hf Hf O O O O O O Hf O O O O Hf O O O O Sm O Sm O O Sm Sm O", "tags": "0111101110000010111110111110000101101110001000100110001101101110110101012112212111112221121122221122211112222121211112222211211211111122112222221111111111", "positions_angstrom": [[4.499, 5.243, 8.099], [0.816, 9.935, 10.455], [2.866, 2.813, 10.757], [3.639, 7.54, 16.592], [4.041, 7.98, 14.068], [5.368, 9.921, 7.929], [6.949, 0.396, 12.42], [8.667, 10.31, 10.55], [2.628, 9.338, 12.211], [0.792, 3.009, 8.75], [7.914, 2.068, 6.475], [8.447, 5.785, 8.609], [2.76, 0.124, 5.735], [0.438, 2.083, 5.965], [9.409, 6.192, 9.888], [2.792, 8.955, 5.322], [0.407, 5.684, 10.141], [9.431, 7.804, 10.122], [3.091, 9.26, 13.743], [8.529, 5.076, 10.94], [9.886, 8.937, 12.469], [0.823, 3.657, 5.58], [6.881, 5.564, 11.614], [6.181, 0.826, 9.927], [7.163, 6.991, 12.304], [7.884, 2.41, 10.843], [9.868, 3.896, 13.988], [3.788, 9.513, 8.123], [1.086, 4.467, 8.031], [6.609, 2.054, 5.47], [2.963, 7.455, 6.152], [5.862, 5.605, 10.345], [4.731, 3.863, 5.845], [1.985, 3.966, 11.518], [4.452, 5.048, 9.728], [4.02, 1.155, 5.317], [1.789, 5.571, 11.087], [1.772, 9.215, 14.758], [6.699, 4.467, 12.721], [8.201, 5.135, 7.152], [9.337, 1.757, 5.722], [6.716, 5.608, 6.583], [9.758, 3.119, 12.513], [8.079, 3.522, 7.18], [2.84, 0.066, 7.354], [6.01, 0.874, 8.345], [4.284, 3.518, 10.338], [5.057, 2.26, 6.003], [9.622, 5.495, 6.382], [9.094, 3.404, 11.073], [7.421, 0.852, 10.986], [3.342, 8.028, 7.63], [1.396, 0.926, 5.275], [5.08, 5.308, 6.57], [2.392, 10.236, 10.878], [3.716, 6.674, 15.074], [7.493, 1.018, 7.666], [2.759, 1.287, 11.382], [1.556, 6.577, 12.262], [1.676, 6.366, 6.169], [3.135, 5.876, 10.2], [3.733, 1.013, 15.411], [10.091, 3.132, 9.823], [4.261, 6.503, 5.772], [3.373, 9.728, 9.698], [9.623, 5.432, 13.675], [0.707, 5.04, 6.519], [9.878, 9.242, 10.87], [0.707, 1.94, 7.547], [2.168, 2.523, 9.352], [5.08, 1.998, 7.616], [6.793, 7.511, 16.736], [8.747, 4.465, 20.922], [5.215, 10.011, 18.858], [8.757, 7.271, 18.284], [3.495, 1.878, 22.028], [6.995, 1.879, 22.03], [4.997, 5.724, 15.127], [5.244, 5.828, 22.403], [1.712, 8.719, 17.006], [1.873, 9.932, 18.742], [5.163, 7.246, 18.661], [8.515, 7.55, 14.885], [8.628, 8.677, 16.559], [-0.009, 8.602, 20.646], [8.748, 3.023, 22.452], [3.495, 8.601, 20.643], [6.87, 9.969, 16.867], [5.031, 2.053, 18.34], [3.499, 5.879, 20.444], [8.71, 4.776, 18.788], [2.241, 1.622, 15.683], [6.989, 8.6, 20.645], [8.74, 9.714, 20.929], [6.993, 5.881, 20.444], [8.74, 0.579, 22.402], [3.399, 4.312, 16.923], [-0.0, 6.169, 18.277], [5.243, 9.718, 20.932], [6.999, 3.351, 20.636], [1.744, 3.021, 22.446], [-0.08, 0.883, 18.366], [3.895, 0.139, 14.055], [5.361, 3.51, 16.934], [0.113, 7.606, 16.579], [-0.005, 5.882, 20.443], [5.248, 4.467, 20.921], [5.244, 0.582, 22.408], [-0.008, 7.124, 22.032], [8.764, 10.034, 18.7], [3.493, 7.125, 22.032], [-0.067, 4.767, 16.838], [8.739, 8.269, 22.457], [5.264, 4.731, 18.725], [8.705, 3.45, 17.134], [0.219, 10.109, 16.819], [7.001, 6.178, 18.332], [-0.007, 1.878, 22.026], [1.743, 5.826, 22.399], [3.497, 3.35, 20.634], [1.743, 0.579, 22.399], [-0.009, 0.63, 20.443], [7.042, 4.814, 16.783], [7.038, 0.854, 18.321], [6.99, 7.125, 22.033], [8.85, 10.075, 15.023], [1.524, 3.467, 16.608], [1.743, 9.713, 20.927], [5.289, 8.716, 17.308], [3.434, 5.897, 18.332], [1.821, 7.254, 18.406], [1.787, 2.085, 18.279], [8.766, 2.05, 18.684], [7.053, 2.296, 16.916], [3.501, 0.63, 20.445], [1.743, 8.268, 22.455], [3.404, 0.933, 18.476], [8.637, 3.519, 14.995], [6.99, 0.631, 20.446], [-0.005, 3.351, 20.632], [5.24, 8.272, 22.461], [1.747, 4.465, 20.921], [8.744, 5.828, 22.401], [5.246, 3.025, 22.447], [0.744, 3.365, 14.651], [-0.216, 2.137, 16.713], [7.272, 5.615, 14.555], [1.706, 4.77, 18.762], [0.387, 7.197, 14.026], [4.778, 2.196, 15.525], [2.212, 6.165, 14.99], [0.154, 0.803, 14.87], [7.765, 9.043, 13.259], [3.798, -0.168, 16.672]]}, "notes_on_the_results": {"known_limit": "Where our DFT code holds a lanthanide's 4f shell in the core, it uses pslibrary's PAW files with an added f projector. That projector was set by agreement with VASP, so a repeat in VASP isn't wholly independent. "}, "run_times": ["melt and quench of 2 cells with the learned potential PET-MAD, 64 runs (154 atoms): 2,962 to 6,970 s each on 4 vCPUs (AMD EPYC).", "r²SCAN relaxation in our DFT code, 128 runs (154 atoms): 125 to 928 s each on 16 vCPUs (AMD EPYC, Intel Xeon).", "HSE06 single point in our DFT code, 4 runs (154 atoms): 391 to 704 s each on 16 vCPUs (AMD EPYC, Intel Xeon)."]}